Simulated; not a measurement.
{"formula": "CoRh2Se4", "space_group": "C2/m", "property": "Bader charges", "method": {"name": "r²SCAN, with Bader's analysis of the density", "program": "our DFT code", "known_error": "In our tests on over 100 crystals, our DFT code's and VASP's mean charges of an element differed by 0.01 e in the median, and by about 0.3 e at most, in perchlorates, where our DFT code's match a calculation with all the electrons."}, "notes": ["Sites are numbered by element in the order of the structure's list, and are given only where an element's atoms differ by 0.05 e or more.", "A Bader charge is not an oxidation state: in a salt it's usually smaller, and in an alloy it also counts how the atoms share the space.", "Our own script averages the atoms' charges, and gives any maximum of the density on a bond between two like atoms of a non-metal or metalloid to those atoms.", "Electrons between the atoms, as in an electride, count as an atom's unless the density has a maximum there.", "The remaining notes are on the crystal's structure and ground state.", "A real form can lie above another if it is made at high pressure or temperature. DFT can also misrank two forms, as r²SCAN puts rutile above anatase, and hcp Co above bcc.", "A non-collinear magnetic order, of which none was calculated, may be lower.", "r²SCAN can give a metal moments that are too large, or that the real one lacks, and can choose the wrong order."], "caution": "The crystal's structure or ground state is in some doubt; see the notes after the results.", "values": {"mean_charges_e": {"Co": 0.8, "Rh": 0.3, "Se": -0.35}, "charges_of_unlike_sites_e": {"Se1": -0.27, "Se2": -0.43}, "mean_basin_volumes_Å3": {"Co": 11.1, "Rh": 15.4, "Se": 22.1}}, "structure": {"cell": {"a": 12.605, "b": 3.729, "c": 6.478, "beta": 121.22}, "sites": [["Co", "2a", 0, 0, 0], ["Rh", "4i", 0.2553, 0, 0.265], ["Se", "4i", 0.1293, 0, 0.4578], ["Se", "4i", 0.3688, 0, 0.0339]], "relaxed_in": "r²SCAN", "starting_structure": "a calculated one from the Materials Project"}, "ground_state": {"method": "r²SCAN", "program": "our DFT code", "energy_above_hull_meV_per_atom": 34, "magnetic_order": "antiferromagnetic"}, "notes_on_the_results": {"notes": ["The remaining notes are on the crystal's structure and ground state.", "The crystal lies 34 meV per atom above another structure of this formula, one from our own calculations in space group Fd-3m.", "The ground state's bands, in r²SCAN, touch or overlap only slightly, and that functional can close a real gap."]}, "run_times": {"this_property": ["Our DFT code, r²SCAN single point with Bader charges (14 atoms, 175 k-points, spin-polarised): 47 s on 16 vCPUs (AMD EPYC)."]}}